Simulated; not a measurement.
{"material": "amorphous Ga₃₉Sn₃₆Zn₂₅ oxide", "family": "amorphous oxide semiconductors", "design": {"base": "Ga", "second": "Zn", "second_percent": 25, "third": "Sn", "third_percent": 36, "fourth": null, "fourth_percent": 0}, "nominal_atomic_percent": {"Ga": 15.26, "O": 60.86, "Sn": 14.09, "Zn": 9.78}, "method": "One cell of this glass, which learned potentials quenched from the melt and DFT then relaxed. One cell's values scatter about the glass's. Springs kept the hot anions from pairing. So fast a quench leaves more disorder than a real glass has, and the composition may really crystallise or unmix. VASP then calculated the cells in r²SCAN+rVV10 at one k-point, without spin. A cell counts as relaxed if no force is over 0.15 eV/Å. A learned potential proposes how the ions follow a strain or a field, and directions in which it slides are pinned. That can leave one cell's modulus a fifth too high. The moduli are Voigt's averages, an upper bound. Neighbours are counted within 1.32 times the cation's usual distance to its three nearest anions, and their means are over the cations. The mean bond length averages each kind of bond's median. The formation energy is from the elements' crystals and molecules, whose runs had their own cutoff and k-meshes, with no correction. The electrons' responses are plain r²SCAN's. The spectrum is of independent electrons on a finer mesh, with the empty bands raised by HSE06's shift. Tauc's line is fitted where α is 30,000 to 200,000 per cm, and no gap is given where it ends well below the cells' lowest transitions. The index is at 633 nm, from ε∞ in a finite field, with that spectrum's dispersion.", "check_against_measurements": {"summary": "Against measurements on dense films and bulk glasses of oxides and oxynitrides, this method's mean error, and its root-mean-square error in a change, were: density 1% low and 5% (45 cases); Young's modulus 18% low and 21% (29 cases); index 1% high and 3% (34 cases); dielectric constant κ 3% low and 37% (76 cases); Tauc gap 13% low and 23% (31 cases, and 1 with no value). Over amorphous materials of all sorts, they were 1% high and 2% for 50 bond lengths, and 1% high and 13% for 53 coordination numbers. No formation energy or thermal conductivity was compared.", "properties": {"density": {"bar": "met", "least_change_taken_as_resolved": "12%"}, "Young's modulus": {"bar": "missed, with an error in a change of 21% (23% among films), against a bar of 11% and 64% for predicting no change", "least_change_taken_as_resolved": "26%"}, "refractive index": {"bar": "missed, with an error in a change of 4.1% among films, against a bar of 3.5% and 19% for predicting no change", "least_change_taken_as_resolved": "7%"}, "dielectric constant κ": {"bar": "missed, with an error in a change of 37% (45% among films), against a bar of 15% and 90% for predicting no change", "least_change_taken_as_resolved": "57%"}, "mean bond length": {"bar": "missed, with an error in a change of 2.7% among films, against a bar of 2% and 22% for predicting no change", "least_change_taken_as_resolved": "4%"}, "mean coordination number": {"bar": "missed, with an error in a change of 13% (15% among films), against a bar of 10% and 69% for predicting no change", "least_change_taken_as_resolved": "17%"}}}, "atoms_in_the_cell": {"Ga": 16, "O": 62, "Sn": 14, "Zn": 10}, "density_g_per_cm3": 6.025, "youngs_modulus_gpa": 124.801, "mean_coordination": 5.075, "mean_bond_length_angstrom": 1.992, "formation_energy_ev_per_atom": -1.828, "bulk_modulus_gpa": 113.845, "shear_modulus_gpa": 47.37, "failures": [], "structure_from_the_learned_potential": {"cubic_cell_side_angstrom": 10.695, "positions_angstrom": {"Ga": [[6.327, 4.127, 10.225], [9.306, 0.965, 1.672], [2.116, 1.005, 5.736], [4.334, 1.728, 9.251], [10.308, 7.533, 6.074], [6.09, 0.84, 1.093], [2.553, 8.987, 4.585], [1.279, 0.265, 0.253], [6.889, 8.172, 5.888], [0.492, 6.928, 3.26], [6.161, 3.315, 2.596], [3.504, 4.276, 8.343], [4.805, 10.265, 6.427], [6.283, 1.901, 6.866], [3.911, 3.803, 5.108], [5.335, 8.998, 3.383]], "O": [[4.705, 4.229, 3.313], [5.96, 6.591, 5.787], [5.177, 3.401, 8.964], [2.134, 2.706, 2.704], [10.149, 8.301, 4.237], [2.304, 5.325, 1.717], [2.79, 0.241, 1.212], [7.769, 3.029, 6.966], [0.36, 7.48, 1.427], [0.729, 2.056, 0.071], [8.526, 8.214, 6.717], [3.616, 8.141, 8.215], [4.744, 1.105, 7.605], [4.625, 5.737, 7.811], [7.318, 0.663, 8.233], [9.85, 2.705, 2.127], [8.296, 5.338, 5.048], [3.76, 9.993, 3.434], [3.433, 5.645, 4.927], [5.024, 0.371, 10.274], [9.002, 0.448, 5.845], [10.57, 3.66, 7.968], [5.415, 3.572, 6.129], [0.409, 6.102, 4.924], [4.416, 8.601, 5.209], [8.899, 0.033, 3.19], [1.462, 10.591, 4.347], [8.224, 3.867, 10.086], [8.339, 7.887, 1.479], [6.087, 8.146, 9.821], [10.546, 6.2, 7.387], [2.299, 7.572, 3.334], [0.07, 9.274, 7.01], [7.483, 2.664, 3.789], [2.756, 2.694, 9.101], [5.817, 9.642, 1.634], [7.502, 5.643, 8.1], [10.277, 5.201, 2.561], [0.826, 1.609, 6.754], [8.623, 9.11, 9.308], [6.974, 9.012, 4.254], [5.233, 7.264, 2.631], [5.95, 2.859, 0.803], [2.553, 4.074, 6.691], [0.864, 8.075, 9.633], [7.865, 0.921, 0.553], [10.379, 3.369, 5.068], [9.077, 6.561, 10.081], [2.838, 5.576, 9.563], [0.274, 4.854, 0.055], [3.389, 7.723, 0.375], [5.31, 1.463, 2.694], [6.004, 9.103, 7.236], [5.73, 5.765, 0.085], [7.653, 4.734, 2.192], [2.04, 7.855, 6.166], [9.81, 1.06, 8.712], [1.77, 0.041, 9.168], [2.923, 10.272, 6.576], [3.368, 2.006, 4.854], [10.402, 10.267, 0.88], [5.976, 0.679, 5.478]], "Sn": [[3.345, 1.187, 2.944], [4.509, 6.866, 9.574], [8.987, 4.023, 3.726], [9.001, 10.184, 7.631], [1.652, 6.555, 0.153], [9.78, 8.426, 0.109], [0.893, 2.018, 8.698], [6.928, 4.873, 6.379], [1.824, 9.045, 7.961], [3.972, 7.006, 6.376], [9.025, 5.201, 0.836], [0.656, 4.681, 6.304], [0.938, 3.584, 1.492], [3.727, 6.042, 2.96]], "Zn": [[8.258, 1.89, 9.554], [6.456, 7.586, 1.052], [4.01, 9.489, 0.811], [7.665, 7.423, 8.747], [10.291, 10.334, 4.599], [9.345, 5.101, 8.581], [6.214, 9.953, 9.049], [8.533, 8.733, 3.15], [9.528, 2.278, 6.486], [7.501, 0.742, 4.383]]}}, "structure_relaxed_by_dft": {"cubic_cell_side_angstrom": 10.683, "positions_angstrom": {"Ga": [[6.333, 4.13, 10.187], [9.309, 0.973, 1.659], [2.112, 1.01, 5.727], [4.316, 1.716, 9.248], [10.302, 7.527, 6.074], [6.092, 0.84, 1.089], [2.545, 8.984, 4.589], [1.292, 0.261, 0.25], [6.886, 8.146, 5.878], [0.492, 6.931, 3.26], [6.156, 3.317, 2.583], [3.504, 4.262, 8.325], [4.801, 10.236, 6.417], [6.262, 1.895, 6.866], [3.904, 3.801, 5.091], [5.337, 8.988, 3.381]], "O": [[4.684, 4.224, 3.29], [5.954, 6.562, 5.774], [5.182, 3.382, 8.928], [2.13, 2.697, 2.684], [10.145, 8.3, 4.235], [2.302, 5.314, 1.703], [2.798, 0.235, 1.219], [7.759, 3.027, 6.978], [0.357, 7.47, 1.417], [0.724, 2.054, 0.078], [8.522, 8.188, 6.719], [3.619, 8.137, 8.206], [4.707, 1.086, 7.593], [4.626, 5.731, 7.806], [7.298, 0.673, 8.219], [9.846, 2.713, 2.137], [8.319, 5.334, 5.084], [3.769, 9.994, 3.457], [3.428, 5.646, 4.913], [5.012, 0.355, 10.267], [8.98, 0.447, 5.837], [10.555, 3.654, 7.966], [5.405, 3.564, 6.12], [0.419, 6.084, 4.918], [4.42, 8.574, 5.208], [8.889, 0.038, 3.178], [1.457, 10.592, 4.323], [8.234, 3.867, 10.094], [8.338, 7.855, 1.482], [6.079, 8.13, 9.816], [10.543, 6.196, 7.397], [2.299, 7.568, 3.324], [0.069, 9.275, 7.007], [7.475, 2.671, 3.797], [2.74, 2.695, 9.103], [5.829, 9.633, 1.636], [7.474, 5.62, 8.121], [10.256, 5.211, 2.563], [0.816, 1.602, 6.751], [8.596, 9.112, 9.304], [6.98, 9.004, 4.253], [5.235, 7.253, 2.627], [5.949, 2.853, 0.781], [2.548, 4.074, 6.675], [0.863, 8.074, 9.614], [7.866, 0.919, 0.541], [10.374, 3.361, 5.058], [9.06, 6.566, 10.063], [2.828, 5.574, 9.541], [0.264, 4.856, 0.049], [3.379, 7.712, 0.379], [5.31, 1.472, 2.692], [6.014, 9.08, 7.237], [5.707, 5.75, 0.095], [7.632, 4.742, 2.206], [2.027, 7.828, 6.169], [9.8, 1.042, 8.721], [1.785, 0.047, 9.148], [2.906, 10.236, 6.54], [3.363, 2.01, 4.844], [10.394, 10.249, 0.873], [5.961, 0.673, 5.464]], "Sn": [[3.347, 1.185, 2.944], [4.504, 6.862, 9.564], [8.976, 4.029, 3.732], [8.982, 10.177, 7.623], [1.645, 6.55, 0.142], [9.766, 8.422, 0.103], [0.883, 2.017, 8.691], [6.92, 4.859, 6.388], [1.823, 9.033, 7.954], [3.96, 6.987, 6.367], [9.004, 5.221, 0.846], [0.647, 4.676, 6.304], [0.933, 3.59, 1.486], [3.721, 6.04, 2.946]], "Zn": [[8.249, 1.898, 9.538], [6.455, 7.567, 1.05], [4.024, 9.477, 0.799], [7.658, 7.423, 8.711], [10.275, 10.34, 4.591], [9.338, 5.096, 8.583], [6.213, 9.936, 9.051], [8.529, 8.727, 3.144], [9.51, 2.275, 6.477], [7.484, 0.744, 4.364]]}}, "run_times": ["melt and quench on the learned potential PET-MAD-S 1.6 (with VASP's single points, to correct its pressure), 6 runs (97 to 102 atoms): 2,751 to 5,926 s each on 16 vCPUs (AMD EPYC, Intel Xeon).", "r²SCAN+rVV10 relaxation in VASP, 6 runs (97 to 102 atoms): 856 to 1,338 s each on 16 vCPUs (AMD EPYC, Intel Xeon).", "r²SCAN response to a field in VASP, 4 runs (97 to 102 atoms): 1,611 to 3,378 s each on 16 vCPUs (AMD EPYC, Intel Xeon).", "r²SCAN+rVV10 force constants in VASP, 4 runs (97 to 102 atoms): 1,217 to 1,930 s each on 16 vCPUs (AMD EPYC).", "r²SCAN+rVV10 elastic constants in VASP, 6 runs (97 to 102 atoms): 2,441 to 3,510 s each on 16 vCPUs (AMD EPYC, Intel Xeon).", "HSE06 levels in VASP, 4 runs (97 to 102 atoms): 319 to 445 s each on 16 vCPUs (AMD EPYC, Intel Xeon).", "r²SCAN optical spectrum in VASP, 4 runs (97 to 102 atoms): 1,392 to 3,387 s each on 16 vCPUs (AMD EPYC, Intel Xeon)."]}